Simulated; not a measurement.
{"formula": "Re2Al", "space_group": "I4/mmm", "property": "relaxed structure and ground state", "method": {"name": "B3LYP", "program": "dft", "in_general": "The crystal is relaxed with density functional theory in a plane-wave PAW code, using B3LYP, a hybrid functional that was fitted to molecules, with a fifth of exact exchange, with spin. DFT starts from a learned potential's guess (PET-MAD or PET-OMat) where that lies near the starting structure, and from the starting structure too where the guess goes far. A few collinear magnetic orders are tried wherever a moment survives, and the relaxation keeps the starting symmetry unless such an order lowers it. All this is at 0 K, for perfectly ordered crystals, without zero-point energy, spin–orbit coupling, a Hubbard U or long-range dispersion forces. Here r²SCAN relaxes each crystal first and searches its magnetic orders. B3LYP then relaxes it again on a coarser k-mesh, and its energy is corrected to the usual mesh by the change that r²SCAN shows between the two. In HSE06, where we tested it, that leaves an error of about 2 meV per atom in an insulator, and up to 20 in a metal. Where both functionals give a crystal no moments and a gap of over 0.15 eV, and r²SCAN shows that the coarser mesh displaces its structure, that is corrected in the same way."}, "notes": ["B3LYP began from r²SCAN's result, and ran on a coarser k-mesh. Its energy is corrected to the usual mesh by the change that r²SCAN shows between the two, which in a metal leaves it uncertain by 5 to 20 meV per atom."], "structure": {"cell": {"a": 3.019, "c": 9.572}, "sites": [["Re", "4e", 0, 0, 0.3298], ["Al", "2a", 0, 0, 0]], "relaxed_in": "B3LYP", "starting_structure": "a calculated one from the Materials Project", "before_relaxation": {"space_group": "I4/mmm", "cell": {"a": 2.994, "c": 9.54}, "sites": [["Re", "4e", 0, 0, 0.331], ["Al", "2a", 0, 0, 0]]}}, "values": {"volume_Å3_per_atom": 14.54, "density_g_per_cm3": 15.2, "formation_energy_eV_per_atom": -0.362, "band_gap_eV": 0.0, "magnetic_order": "none"}, "notes_on_the_results": {"notes": ["Relaxed Re₂Al: space group I4/mmm, 3 atoms in the primitive cell, 14.54 Å³ per atom, 15.20 g/cm³", "Neighbours: Re has 9 Re (4 at 2.62, 4 at 3.02 and 1 at 3.26 Å) and 4 Al at 2.69 Å [1 more Al at 3.16 Å]. Al has 8 Re at 2.69 Å and 4 Al at 3.02 Å.", "Formation energy: −0.362 eV per atom, from hcp Re (space group P6_3/mmc) and fcc Al (space group Fm-3m).", "Magnetism: no moments. No lower state with moments came from a search in r²SCAN, or from a start with high spins in B3LYP.", "r²SCAN had relaxed the crystal to 14.20 Å³ per atom.", "Band gap (B3LYP): none, so it is a metal."]}, "run_times": {"this_calculation": ["r²SCAN single point, 6 runs (3 atoms): from 3 s (512 k-points) to 8 s (6,561 k-points) on 4 vCPUs (AMD EPYC), summing to 33 s.", "r²SCAN relaxation (3 atoms, 972 k-points, 5 steps): 9 s on 4 vCPUs (AMD EPYC).", "r²SCAN relaxation (3 atoms, 6,561 k-points, 6 steps): 9 s on 16 vCPUs (AMD EPYC).", "B3LYP single point, 3 runs (3 atoms, 512 k-points): from 21 min to 85 min (spin-polarised) on 16 vCPUs, summing to 2.8 h.", "B3LYP relaxation (3 atoms, 512 k-points, 6 steps): 1.7 h on 16 vCPUs (Intel Xeon).", "Together these used 72 vCPU-hours."]}}